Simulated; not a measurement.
{"formula": "Y6Fe23", "space_group": "Fm-3m", "property": "electric field gradients and quadrupole couplings", "method": {"name": "r²SCAN", "program": "dft", "known_error": "In our tests on 74 crystals, none a known magnet or with a U, 83 quadrupole couplings lay typically 10% from the measured ones, but small ones can be far off, and in four salts with nearly degenerate d orbitals Fe's Mössbauer splittings were mostly 1.6 to 3 times too large."}, "notes": ["The gradients are for atoms at rest. Vzz is the tensor's principal value of largest size. A site's number counts its element's sites in the structure's order.", "The gradients are those of the magnetic state, whose order, uneven filling of the orbitals or slight distortion can give a site a gradient or an asymmetry that the structure's symmetry forbids. Where it makes a site's atoms differ, the largest is given.", "The remaining notes are on the crystal's structure and ground state.", "r²SCAN can give a metal moments that are too large, or that the real one lacks, and can choose the wrong order."], "caution": "Some of these results are doubtful; see the notes after them.", "values": {"sites": {"Y": {"Vzz_1e21_V_per_m2": 7.93, "asymmetry": 0.0}, "Fe1": {"Vzz_1e21_V_per_m2": 0.0}, "Fe2": {"Vzz_1e21_V_per_m2": -5.11, "asymmetry": 0.57, "Vzz_axis": "along ⟨100⟩"}, "Fe3": {"Vzz_1e21_V_per_m2": -2.05, "asymmetry": 0.0, "Vzz_axis": "along ⟨111⟩ (towards a neighbouring Fe)"}, "Fe4": {"Vzz_1e21_V_per_m2": 4.74, "asymmetry": 0.0, "Vzz_axis": "along ⟨111⟩"}}}, "structure": {"cell": {"a": 12.107}, "sites": [["Y", "24e", 0.2899, 0, 0], ["Fe", "4a", 0, 0, 0], ["Fe", "24d", 0, 0.25, 0.25], ["Fe", "32f", 0.1229, 0.1229, 0.1229], ["Fe", "32f", 0.3237, 0.3237, 0.3237]], "relaxed_in": "r²SCAN", "starting_structure": "a measured one from the Crystallography Open Database"}, "ground_state": {"method": "r²SCAN", "program": "dft", "energy_above_hull_meV_per_atom": 0, "magnetic_order": "ferromagnetic"}, "notes_on_the_results": {"notes": ["By Löwdin's projections, Fe2's d orbitals hold 6.79 electrons, and dxy + dx²−y² − (dxz + dyz)/2 − dz² is −0.06, with z along the axis of Vzz; Fe3's d orbitals hold 6.69 electrons, and dxy + dx²−y² − (dxz + dyz)/2 − dz² is 0.00, with z along the axis of Vzz; Fe4's d orbitals hold 6.76 electrons, and dxy + dx²−y² − (dxz + dyz)/2 − dz² is +0.06, with z along the axis of Vzz. These counts move charge from anions to cations, so they compare only between sites with like neighbours, and to about 0.03 electron. A positive imbalance makes Vzz more positive, but uneven p orbitals, which aren't counted, often outweigh it.", "At Y, a coarser mesh of k-points may change the gradient by up to a quarter, or by 0.04 × 10²¹ V/m² where it is small."]}, "run_times": {"this_property": ["r²SCAN single point with electric field gradients, 2 runs (29 atoms, spin-polarised): 40 s (5×5×5 k-mesh) and 55 s (6×6×6 k-mesh) on 16 vCPUs (AMD EPYC).", "r²SCAN single point (29 atoms, 6×6×6 k-mesh, spin-polarised): 82 s on 16 vCPUs (AMD EPYC).", "Together these used 47 vCPU-minutes."]}}